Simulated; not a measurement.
{"formula": "KLiFe2Br8", "space_group": "P-3", "property": "relaxed structure and formation energy", "method": {"name": "r²SCAN+U+rVV10 (U = 2.5 eV on Fe)", "program": "dft", "known_error": "On oxides and halides with a U in our tests, it missed measured formation enthalpies by 0.03 eV per atom and volumes by 2% on average. Its competing phases and elements may have used any of our builds. Put on one zero, their energies agreed within 0.13 meV per atom in nine of ten, but about one magnetic run in fifty ended in another state."}, "notes": ["A learned potential took the relaxation's first steps, and DFT finished it. No distortion of lower symmetry was looked for, except any that an order of spins or orbitals brings, so the crystal may be unstable against one.", "The hull is built from a list of measured and predicted phases of these elements, in the same method. Most of those were relaxed by a learned potential and then loosely by DFT, which in a few left the potential's cell as it was.", "The energies of the metals with a U, and of O₂, F₂ and Cl₂, each have a shift that is fitted to measured formation enthalpies.", "A label such as Br1 counts that element's sites, in the structure's order.", "The formation energy is relative to bcc K, bcc Li, Fe's fitted energy and solid Br₂.", "Our list of phases has no other structure of this formula, so none was compared.", "Its gap is called direct or indirect in the zone of the magnetic cell, which is twice as large as the crystal's primitive cell and folds its bands.", "In our tests on five chlorides and bromides, the gap in r²SCAN with a U was up to 1.5 eV too narrow.", "r²SCAN+U+rVV10 can choose the wrong magnetic order, or give one to a crystal that really has none."], "values": {"formation_energy_eV_per_atom": -1.05, "energy_above_hull_meV_per_atom": 21, "band_gap_eV": 2.19, "gap_is_direct": false, "least_direct_gap_eV": 2.22, "density_g_per_cm3": 3.71, "volume_Å3_per_atom": 29.72, "magnetic_order": "antiferromagnetic", "kind_of_order_is_decided_in_this_method": true, "net_moment_μB_per_formula_unit": 0.0, "dimensions_of_bonding": 3, "is_polar": false, "nearest_neighbours_Å": {"Fe–Br": 2.35, "Li–Br": 2.71, "K–Br": 3.74}, "neighbours": {"K": "12 Br (6 at 3.74 and 6 at 3.83 Å) [KBr₁₂ cuboctahedron]", "Li": "6 Br at 2.71 Å [LiBr₆ octahedron]", "Fe": "4 Br (1 at 2.35 and 3 at 2.36 Å) [FeBr₄ tetrahedron]", "Br1": "1 Fe at 2.35 Å and 3 K at 3.83 Å", "Br2": "1 Fe at 2.36 Å, 1 Li at 2.71 Å and 1 K at 3.74 Å"}, "lowest_mixture_of_other_formulas": [{"formula": "KFeBr4", "space_group": "Pnna", "share_of_atoms": 0.5, "formation_energy_eV_per_atom": -1.126, "structure_is_by_analogy": true}, {"formula": "FeBr3", "space_group": "R-3", "share_of_atoms": 0.333, "formation_energy_eV_per_atom": -0.658, "structure_is_from": "the Materials Project"}, {"formula": "LiBr", "space_group": "Fm-3m", "share_of_atoms": 0.167, "formation_energy_eV_per_atom": -1.736, "structure_is_from": "the Materials Project"}], "energy_above_that_mixture_meV_per_atom": 21}, "structure": {"cell": {"a": 6.629, "c": 9.371}, "sites": [["K", "1a", 0, 0, 0], ["Li", "1b", 0, 0, 0.5], ["Fe", "2d", "1/3", "2/3", 0.2534], ["Br", "2d", "1/3", "2/3", 0.0031], ["Br", "6g", -0.0045, 0.324, 0.326]], "relaxed_in": "r²SCAN+U+rVV10 (U = 2.5 eV on Fe)", "before_relaxation": {"source": "a calculated one from the Alexandria database", "space_group": "P-3", "cell": {"a": 6.853, "c": 9.691}, "sites": [["K", "1a", 0, 0, 0], ["Li", "1b", 0, 0, 0.5], ["Fe", "2d", "1/3", "2/3", 0.2533], ["Br", "2d", "1/3", "2/3", 0.0106], ["Br", "6g", 0.0135, 0.3286, 0.3256]]}}, "notes_on_the_results": {"notes": ["Through its 6 Br, Li shares corners with 6 Fe. Through its 4 Br, Fe shares corners with 3 Li. That count leaves out K.", "Occupations of the d shells' natural orbitals, out of 1 for each spin, with U = 2.5 eV on Fe: Fe, majority 1.00 × 5 and minority 0.28, 0.26 × 2, 0.12 × 2."]}, "run_times": {"relaxation_and_ground_state": ["The learned potential PET-OMat, first guess at the structure, which DFT may not use (12 atoms): 8 s on 4 vCPUs (AMD EPYC).", "r²SCAN+U+rVV10 single point, 4 runs (12 atoms, 24 k-points, spin-polarised): from 16 s to 25 s (both of those: light settings) on 4 vCPUs (Intel Xeon), summing to 85 s.", "r²SCAN+U+rVV10 single point, 6 runs (24 atoms, 12 k-points, spin-polarised, light settings): 8 to 15 s each on 16 vCPUs (Intel Xeon), summing to 61 s.", "r²SCAN+U+rVV10 relaxation, 4 runs (spin-polarised): from 12 s (12 atoms, 24 k-points, 7 steps) to 99 s (24 atoms, 72 k-points, 4 steps) on 16 vCPUs (Intel Xeon), summing to 2.5 min.", "r²SCAN+U+rVV10 single point (12 atoms, 24 k-points, light settings): 34 s on 4 vCPUs (Intel Xeon).", "r²SCAN+U+rVV10 single point with band energies, 3 runs (24 atoms, 72 k-points, spin-polarised): from 48 s (bands at 17 k-points) to 2.2 min (bands at 65 k-points) on 16 vCPUs (Intel Xeon), summing to 4.3 min.", "Together these used 2.2 vCPU-hours."]}}